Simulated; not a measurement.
{"formula": "MgAl2O4", "space_group": "P3m1", "property": "surface energy and band edges", "of": {"face": "(1 0 -1 3)", "terminations": ["MgO (out of MgO2), with Al at 0.15 Å, MgO2 at 0.30 Å, 2 O at 0.52 Å, 3 Al at 0.72 Å and O at 0.81 Å beneath it as cut", "O (out of MgO2), with 2 O at 0.14 Å beneath it as cut"]}, "method": {"name": "r²SCAN on a slab", "program": "dft"}, "notes": ["The cut shares one plane's atoms unevenly between the two sides, and a face that ends in a whole plane can have very different values.", "The cut breaks 12.9 Al–O (1.81 to 1.96 Å) and 6.9 Mg–O (1.94 to 2.09 Å) bonds per nm², for the two new faces together.", "The slab's two sides differ, so its energy and stress are their means, and any pair of numbers is in the order of the terminations.", "The slab is bare and stoichiometric. A learned potential (PET-OMat) chose its cut.", "The remaining notes are on the crystal's structure and ground state.", "The gap in r²SCAN is typically 20 to 30% too narrow, by our tests."], "caution": "Some of these results are doubtful; see the notes after them.", "structure": {"cell": {"a": 5.713, "c": 14.005}, "sites": [["Mg", "1a", 0, 0, 0], ["Mg", "1a", 0, 0, 0.2491], ["Mg", "1a", 0, 0, 0.6223], ["Mg", "1b", "1/3", "2/3", 0.3379], ["Mg", "1b", "1/3", "2/3", 0.58], ["Mg", "1c", "2/3", "1/3", 0.9178], ["Al", "1b", "1/3", "2/3", 0.9611], ["Al", "1c", "2/3", "1/3", 0.2931], ["Al", "1c", "2/3", "1/3", 0.6696], ["Al", "3d", 0.1689, 0.8311, 0.7933], ["Al", "3d", 0.5002, 0.4998, 0.1267], ["Al", "3d", 0.8361, 0.1639, 0.458], ["O", "1a", 0, 0, 0.3857], ["O", "1a", 0, 0, 0.8584], ["O", "1b", "1/3", "2/3", 0.1967], ["O", "1b", "1/3", "2/3", 0.7219], ["O", "1c", "2/3", "1/3", 0.0558], ["O", "1c", "2/3", "1/3", 0.5405], ["O", "3d", 0.1539, 0.8461, 0.5301], ["O", "3d", 0.1845, 0.8155, 0.0472], ["O", "3d", 0.481, 0.519, 0.8726], ["O", "3d", 0.5206, 0.4794, 0.3808], ["O", "3d", 0.815, 0.185, 0.2042], ["O", "3d", 0.8369, 0.1631, 0.7171]], "relaxed_in": "r²SCAN", "starting_structure": "a calculated one from the Materials Project", "slab": {"atoms": 252, "thickness_A": 20.4, "surface_cell": {"a": 5.71, "b": 20.61, "gamma": 82.0}}}, "values": {"mean_surface_energy_J_per_m2": null, "ionisation_energy_eV": null, "electron_affinity_eV": null}, "ground_state": {"method": "r²SCAN", "program": "dft", "energy_above_hull_meV_per_atom": 9, "magnetic_order": "none"}, "notes_on_the_results": {"notes": ["As cut, the slab has an electric field inside, from a polar cut or from charge that passes between its sides, and it wasn't relaxed. Another termination of this face needn't have one. Such a field tilts a slab's levels, and makes its energy depend on its thickness. So its figures are unreliable, and none is given as a value.", "The remaining notes are on the crystal's structure and ground state.", "The crystal lies 9 meV per atom above another structure of this formula, a measured one (COD 9005807) in space group Fd-3m."], "on_the_method": {"known_error": "None applies, since it gives no value."}}, "run_times": {"this_property": ["The learned potential PET-OMat, first guess at the structure, which DFT may not use (42 atoms): 16 s on 4 vCPUs (AMD EPYC).", "The learned potential PET-OMat, screening and relaxations of candidate slabs, 9 runs: from 9 s (at most 128 atoms) to 9.8 min (at most 200 atoms, 6 faces) on 16 vCPUs, summing to 42 min.", "r²SCAN single point, 26 runs: from 17 s (168 atoms, 2 k-points, cell with vacuum) to 22 min (210 atoms, 40 k-points, cell with vacuum) on 16 vCPUs, summing to 2.1 h.", "r²SCAN single point, 6 runs (42 atoms): from 28 s (32 k-points) to 2.0 min (48 k-points) on 4 vCPUs (Intel Xeon), summing to 7.4 min.", "r²SCAN relaxation in a fixed cell, 7 runs (cell with vacuum): from 84 s (168 atoms, 4 k-points, 6 steps) to 14 min (210 atoms, 21 k-points, 6 steps) on 16 vCPUs (Intel Xeon), summing to 34 min.", "HSE06 single point with band energies (42 atoms, 36 k-points, bands at 1 k-point): 25 s on 16 vCPUs (AMD EPYC).", "r²SCAN single point with band energies (42 atoms, 36 k-points, bands at 1 k-point): 27 s on 4 vCPUs (Intel Xeon).", "r²SCAN single point with band energies, 2 runs (252 atoms, 6 k-points, bands at 14 k-points, cell with vacuum): 3.4 min each on 16 vCPUs (AMD EPYC).", "HSE06 single point, 3 runs (cell with vacuum): from 87 s (168 atoms, 2 k-points) to 7.5 min (126 atoms, 8 k-points) on 16 vCPUs, summing to 16 min.", "Together these used 60 vCPU-hours.", "These runs were for 8 cuts of its faces together."]}}